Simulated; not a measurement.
{"material": "amorphous Co₆₅B₂₂Zr₁₃", "nominal_atomic_percent": {"B": 22.0, "Co": 65.0, "Zr": 13.0}, "how_its_cells_were_made": "The learned potential PET-OMat-S 1.0 cooled 4 melts of about 100 atoms (starting temperature 3000 to 3300 K) at 84 to 92 K/ps, with its pressure corrected to DFT's, to 45% of their starting temperature, and then to 300 K in a few ps. VASP, in r²SCAN at one k-point, with collinear spin from a ferromagnetic start, then relaxed each glass's atoms and volume at 0 K. So fast a quench leaves more disorder than a real glass has, and the composition may really crystallise or unmix.", "cell": "Number 2 of 4. One cell's values scatter about the glass's.", "atoms_in_the_cell": {"B": 22, "Co": 66, "Zr": 13}, "structure": {"method": "A learned potential's quench, relaxed in r²SCAN by VASP.", "cubic_cell_side_angstrom": 10.361, "positions_angstrom": {"B": [[5.66, 7.48, 3.68], [10.07, 9.34, 4.26], [4.59, 8.31, 0.67], [1.79, 3.84, 3.18], [2.52, 6.67, 2.69], [2.44, 8.41, 9.98], [4.66, 4.55, 1.75], [3.87, 2.04, 6.59], [2.16, 6.46, 4.75], [9.38, 3.37, 8.34], [5.37, 0.86, 9.94], [8.68, 6.47, 6.0], [9.43, 8.37, 0.58], [2.73, 3.41, 6.47], [2.21, 0.95, 9.19], [3.19, 5.09, 8.74], [8.83, 5.0, 0.6], [6.64, 9.25, 6.94], [9.45, 1.29, 10.06], [7.91, 10.25, 1.84], [5.43, 4.86, 6.72], [5.46, 0.15, 6.72]], "Co": [[7.26, 0.44, 5.66], [9.46, 1.5, 1.74], [5.41, 8.96, 5.25], [10.28, 3.0, 3.54], [3.39, 5.11, 3.9], [6.81, 7.19, 6.98], [5.96, 3.13, 1.24], [7.52, 9.32, 3.83], [1.62, 2.27, 1.89], [6.64, 0.27, 8.44], [2.1, 9.57, 8.26], [8.45, 1.63, 8.41], [0.1, 0.39, 8.38], [6.0, 2.67, 9.33], [0.42, 6.61, 5.71], [1.3, 8.16, 3.75], [1.38, 4.05, 7.79], [4.73, 4.84, 10.13], [9.08, 0.72, 4.08], [0.85, 5.61, 3.35], [6.82, 5.22, 0.97], [3.42, 0.69, 2.28], [8.19, 3.47, 2.29], [10.0, 4.94, 9.31], [4.0, 2.96, 2.88], [5.87, 7.0, 9.98], [7.96, 2.84, 4.59], [3.63, 10.15, 0.04], [3.73, 7.55, 3.95], [4.24, 3.65, 7.85], [3.31, 6.66, 10.26], [1.98, 1.71, 7.4], [0.67, 2.45, 9.66], [8.88, 5.79, 2.41], [4.5, 3.6, 5.34], [1.06, 9.96, 5.79], [0.15, 4.02, 1.34], [9.62, 4.76, 6.89], [6.08, 9.6, 0.33], [5.03, 9.19, 2.69], [5.06, 6.46, 5.56], [2.74, 8.08, 6.04], [9.2, 6.81, 7.92], [9.19, 4.88, 4.55], [9.4, 7.43, 4.0], [3.12, 9.72, 4.11], [3.05, 5.43, 6.39], [7.3, 7.08, 4.67], [9.55, 9.25, 2.31], [4.19, 1.05, 8.32], [3.39, 10.29, 6.34], [8.58, 3.18, 10.26], [2.69, 4.86, 1.68], [4.68, 6.17, 8.06], [7.25, 4.93, 5.95], [0.96, 0.29, 3.2], [7.44, 8.38, 8.85], [8.6, 6.77, 10.21], [7.26, 1.37, 0.46], [8.55, 9.94, 10.29], [1.8, 4.65, 10.03], [4.67, 6.59, 1.93], [1.21, 4.26, 5.31], [10.21, 8.46, 9.15], [4.83, 1.12, 4.92], [2.87, 8.45, 1.72]], "Zr": [[7.26, 7.78, 1.79], [7.21, 4.98, 8.65], [6.43, 2.54, 6.76], [9.86, 2.08, 6.26], [0.75, 6.81, 1.0], [3.52, 2.57, 0.11], [0.97, 10.17, 0.61], [4.62, 8.69, 8.3], [2.31, 1.9, 4.62], [9.05, 9.07, 6.55], [6.31, 1.29, 2.96], [6.26, 4.91, 3.58], [1.58, 6.89, 8.12]]}}, "density": {"method": "The volume that VASP's r²SCAN gave after the learned potential's quench.", "known_error": "Against 31 measured amorphous metals it was 3% high on average, and its root-mean-square error in a change was 9%.", "g_per_cm3": 7.93}}